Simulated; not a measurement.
{"formula": "Ag2TiF6", "space_group": "P-31m", "property": "relaxed structure and formation energy", "method": {"name": "r²SCAN", "program": "dft", "known_error": "On oxides and halides in our tests, it missed measured formation enthalpies by 0.07 eV per atom and volumes by 1% on average. Its competing phases and elements may have used any of our builds. Put on one zero, their energies agreed within 0.13 meV per atom in nine of ten, but about one magnetic run in fifty ended in another state."}, "notes": ["A learned potential took the relaxation's first steps, and DFT finished it. No distortion of lower symmetry was looked for, except any that an order of spins or orbitals brings, so the crystal may be unstable against one.", "The hull is built from a list of measured and predicted phases of these elements, in the same method. Most of those were relaxed by a learned potential and then loosely by DFT, which in a few left the potential's cell as it was.", "In our tests the cohesive energies of 22 transition metals missed by 0.4 eV per atom on average, and a compound carries its elements' errors in proportion.", "The formation energy is relative to fcc Ag, ω-Ti (lower in r²SCAN than its usual form) and F₂ molecules.", "r²SCAN puts Cu's and Ag's filled d levels too high, so such a compound's gap is typically 1 to 2 eV too narrow, and can close."], "caution": "Some of these results are doubtful; see the notes after them.", "structure": {"cell": {"a": 5.503, "c": 4.952}, "sites": [["Ag", "2c", "1/3", "2/3", 0], ["Ti", "1b", 0, 0, 0.5], ["F", "6k", 0.2787, 0, 0.2814]], "relaxed_in": "r²SCAN", "before_relaxation": {"source": "a guess, made by putting other elements into another crystal's structure, and relaxing or resizing it with learned potentials", "space_group": "P-31m", "cell": {"a": 5.463, "c": 4.992}, "sites": [["Ag", "2c", "1/3", "2/3", 0], ["Ti", "1b", 0, 0, 0.5], ["F", "6k", 0.2804, 0, 0.283]]}}, "values": {"formation_energy_eV_per_atom": -2.602, "energy_above_hull_meV_per_atom": 0, "cohesive_energy_eV_per_atom": 4.35, "band_gap_eV": 2.95, "gap_is_direct": false, "least_direct_gap_eV": 3.03, "density_g_per_cm3": 4.83, "volume_Å3_per_atom": 14.43, "magnetic_order": "none", "dimensions_of_bonding": 3, "is_polar": false, "nearest_neighbours_Å": {"Ti–F": 1.88, "Ag–F": 2.44}, "neighbours": {"Ag": "6 F at 2.44 Å and 3 Ag at 3.18 Å [AgF₆ octahedron, angles 81 to 99°]", "Ti": "6 F at 1.88 Å [TiF₆ octahedron]", "F": "1 Ti at 1.88 Å and 2 Ag at 2.44 Å"}, "lowest_mixture_of_other_formulas": [{"formula": "AgTiF5", "space_group": "C2/c", "share_of_atoms": 0.778, "formation_energy_eV_per_atom": -2.964, "structure_is_by_analogy": true}, {"formula": "AgF", "space_group": "P6_3/mmc", "share_of_atoms": 0.222, "formation_energy_eV_per_atom": -1.159, "structure_is_from": "our own calculations"}], "energy_above_that_mixture_meV_per_atom": -40}, "notes_on_the_results": {"notes": ["In a separate calculation of its elastic constants at 0 K, a strain lowered the structure's energy, so it came out mechanically unstable. These values are for it undistorted.", "Through its 6 F, Ag shares edges with 3 Ag, and corners with 6 Ti. Through its 6 F, Ti shares corners with 12 Ag.", "The AgF in the mixture lies 20 meV per atom below a measured form, which is in space group Fm-3m (COD 9008598).", "Another structure of this formula, one from Alexandria in space group P4_2/mnm, lies 11 meV per atom above the crystal.", "The relaxed crystal is itself among the listed phases, one built by analogy with a form of Li₂HfF₆.", "No moments survive from a start with parallel spins.", "The band gap is indirect, from a point near k = (0.34, 0.33, 0.17) to Γ. The least direct gap lies at a point near k = (0.41, 0.19, 0.01). Here k is in the reciprocal axes of the conventional cell."]}, "run_times": {"relaxation_and_ground_state": ["The learned potential PET-MAD, first guess at the structure, which DFT may not use (9 atoms): 13 s on 4 vCPUs (AMD EPYC).", "r²SCAN single point, 2 runs (9 atoms): 6 s (80 k-points, spin-polarised) and 7 s (324 k-points) on 4 vCPUs (AMD EPYC).", "r²SCAN relaxation (9 atoms, 80 k-points, 6 steps): 8 s on 4 vCPUs (AMD EPYC).", "r²SCAN single point with band energies, 3 runs (9 atoms, 80 k-points): from 6 s (bands at 45 k-points) to 9 s (bands at 42 k-points) on 4 vCPUs (AMD EPYC), summing to 22 s.", "Together these used 3.7 vCPU-minutes."]}}